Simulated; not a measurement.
{"formula": "Ti2Ir2BiSb", "space_group": "Pm", "property": "orbital make-up of the electronic states", "method": {"name": "r²SCAN, with Löwdin's projections of the states", "program": "our DFT code", "known_error": "In our tests on 61 crystals, our DFT code and VASP agreed within 0.05 eV on a centre and 1 point on a share nine times in ten, but another choice of orbitals often changes a share by 10 to 60% of itself, and typically moves a centre by 0.1 eV, or by 0.3 for an early metal's d and 0.7 for a metal's p."}, "notes": ["Our DFT code projects the states on free atoms' orbitals, made orthogonal by Löwdin's method, and our own script averages over energy, so counts and shares are approximate.", "A shell's centre is the mean energy of the middle 80% of its filled states, over all its element's atoms, and its marks are the means around their 10% and 90% points. Its count includes its share of the bonds, so a formally empty shell has one too.", "Energies are from the valence-band top, and states are counted down to −12 eV, or −17 for Ti 3d, Bi 6s, Bi 6p, Sb 5s and Sb 5p. A shell may have gaps between its marks, so its centre is a mean and needn't be a level. Weight in a distant band can pull a mark far out, and the centre too.", "The shares of the highest filled and the lowest empty state are means over any states that are degenerate with them. Those within 0.3 eV can differ, since a flatter band nearby can outweigh that state.", "The rest of the states lies in shells that aren't named, such as most elements' outer s, or in no orbital, as between the atoms. Most metals' empty p shells aren't projected on, so their neighbours' counts and shares take in part of that weight.", "These states are calculated without spin–orbit coupling, which would split Bi 6p, Ir 5d and Sb 5p.", "The remaining notes are on the crystal's structure and ground state.", "With spin–orbit coupling a gap in r²SCAN is usually too narrow, so it needn't be nearer the real one than the gap without."], "caution": "The crystal's structure or ground state is in some doubt; see the notes after the results.", "values": {"filled_shells": {"Ti 3d": {"electrons_per_atom": 2.8, "centre_eV": -1.74, "lower_mark_eV": -4.7, "upper_mark_eV": -0.3}, "Ir 5d": {"electrons_per_atom": 8.1, "centre_eV": -2.96, "lower_mark_eV": -4.7, "upper_mark_eV": -1.4}, "Bi 6s": {"electrons_per_atom": 1.7, "centre_eV": -11.68, "lower_mark_eV": -12.2, "upper_mark_eV": -7.3}, "Bi 6p": {"electrons_per_atom": 3.6, "centre_eV": -3.58, "lower_mark_eV": -5.7, "upper_mark_eV": -0.7}, "Sb 5s": {"electrons_per_atom": 1.6, "centre_eV": -10.22, "lower_mark_eV": -10.8, "upper_mark_eV": -5.8}, "Sb 5p": {"electrons_per_atom": 3.6, "centre_eV": -3.81, "lower_mark_eV": -5.8, "upper_mark_eV": -0.8}}, "shares_within_0.3_eV_of_the_valence_band_top_percent": {"Ti 3d": 73, "Ir 5d": 8, "Bi 6p": 7, "Sb 5p": 5, "the rest": 7}, "shares_within_0.3_eV_of_the_conduction_band_bottom_percent": {"Ti 3d": 86, "Ir 5d": 4, "Bi 6p": 3, "Sb 5p": 3, "Bi 6s": 1, "the rest": 2}, "shares_of_the_highest_filled_state_percent": {"Ti 3d": 87, "Bi 6p": 4, "Sb 5p": 1, "the rest": 7}, "shares_of_the_lowest_empty_state_percent": {"Ti 3d": 98, "the rest": 2}}, "structure": {"cell": {"a": 10.741, "b": 4.38, "c": 10.758, "beta": 109.5}, "sites": [["Ti", "1a", 0, 0, 0], ["Ti", "1a", 0.246, 0, 0.7508], ["Ti", "1a", 0.497, 0, 0.503], ["Ti", "1a", 0.7477, 0, 0.2569], ["Ti", "1b", 0.1228, 0.5, 0.3825], ["Ti", "1b", 0.3727, 0.5, 0.1272], ["Ti", "1b", 0.6209, 0.5, 0.8759], ["Ti", "1b", 0.8743, 0.5, 0.6267], ["Ir", "1a", 0.0021, 0, 0.7515], ["Ir", "1a", 0.2452, 0, 0.507], ["Ir", "1a", 0.5034, 0, 0.2582], ["Ir", "1a", 0.7473, 0, 0.0021], ["Ir", "1b", 0.1246, 0.5, 0.1211], ["Ir", "1b", 0.368, 0.5, 0.8726], ["Ir", "1b", 0.6163, 0.5, 0.6226], ["Ir", "1b", 0.8735, 0.5, 0.3851], ["Bi", "1a", 0.2482, 0, 0.2545], ["Bi", "1a", 0.4966, 0, 0.003], ["Bi", "1a", 0.7481, 0, 0.7512], ["Bi", "1b", 0.8746, 0.5, 0.1305], ["Sb", "1a", 0.9972, 0, 0.5034], ["Sb", "1b", 0.1225, 0.5, 0.8752], ["Sb", "1b", 0.3713, 0.5, 0.6272], ["Sb", "1b", 0.6229, 0.5, 0.3789]], "relaxed_in": "r²SCAN", "starting_structure": "a calculated one from the Open Quantum Materials Database"}, "ground_state": {"method": "r²SCAN", "program": "our DFT code", "energy_above_hull_meV_per_atom": 40, "magnetic_order": "none"}, "notes_on_the_results": {"notes": ["The remaining notes are on the crystal's structure and ground state.", "The ground state's band edges weren't searched for again with spin–orbit coupling, so its gap with that may be too wide.", "Without spin–orbit coupling, a narrow gap in r²SCAN of a compound of Sb, Te, Hg or Tl can be too wide as well as too narrow."]}, "run_times": {"this_property": ["Our DFT code, r²SCAN single point with density of states (24 atoms, 54 k-points, 468-point k-mesh for the density of states): 12 min on 16 vCPUs (Intel Xeon)."]}}